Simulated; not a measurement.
{"material": "amorphous B₀.₆Hf₀.₄O₁.₄₆N₀.₁₆ on Si", "family": "amorphous insulators on silicon, germanium and other cubic channels", "design": {"channel": "Si", "host": "B", "guest": "Hf", "share": 0.4, "nitrogen": 0.1}, "what": "one periodic stack of amorphous B₀.₆Hf₀.₄O₁.₄₆N₀.₁₆ and Si(001), with two interfaces", "formula": "Hf20B30N10O86Si88", "method": "A stack is periodic, with two abrupt interfaces on Si(001), and has no native oxide, interlayer, hydrogen or fixed charge. The insulator has just enough extra anions to take the electrons of the faces' cut bonds. The insulator was melted and quenched between the faces by the learned potential PET-MAD, with every mass set to 25 u, under restraints that keep the channel whole, its back bonds free of anions, the anions apart and the film unpolarised. Then r²SCAN relaxed it for up to about eight steps at one k-point, with the channel's inner planes held, and lined up the two sides by the potentials at their atoms. The insulator's edges are medians over 6 cells of the glass alone, which PET-MAD quenched and r²SCAN relaxed. They are from PBE0 with 1/ε∞ of exact exchange, in one snapshot of PET-MAD's zero-point and 300 K vibrations. The channel's edges are HSE06's at r²SCAN's lattice, with the valence edge raised as spin–orbit coupling raises r²SCAN's. The code is our DFT code, but for the channel's lattice and spin–orbit shift and the glass's ε∞, which are VASP's.", "check_against_measurements": {"summary": "This method failed its check, against internal photoemission from one group on 12 channels and photoemission from seven groups on silicon. Between channels, a change in the insulator's conduction edge over the channel's valence edge was 0.68 eV off (root mean square), where 0.5 was allowed and predicting no change gives 0.70. A change of insulator was 0.69 eV off for electrons, against 0.64, and 0.87 for holes, against 0.92. Without silica, both were about twice as far off as predicting no change. Against internal photoemission, the conduction edges of insulators other than silica lay 0.5 eV too low on silicon, on average, and 0.5 eV too high on germanium. Barriers for holes were 0.7 eV too high on average, and Al₂O₃'s and HfO₂'s on silicon 0.9 to 2.3 eV too high. Nine of the alloy channels weren't compared, SiGe among them. The channel's gap, which the barrier for electrons subtracts, is unchecked, as are the density, the permittivity and the bonds.", "properties": {}}, "caveats": ["The potential feels no long-range field, and it sets where the ions near the interface end up, and so the interface's dipole. Melting eight pairs again in r²SCAN moved their mean barriers by up to 0.7 eV, and the standard errors leave that out.", "A stack has a gap if r²SCAN gives it over 0.3 eV at its one k-point. The others are averaged in, and the mean is unsound if they are the majority.", "By our own rule, a cell is partly crystallised if its cations' strongest Bragg peak is over half a perfect crystal's. Glassy ones have 0.15 to 0.4 of it, and some lie between.", "The hybrid's gaps of these glasses can miss those of real films by about 2 eV either way. Silica's is 9.9 eV against a measured 8.9 (Afanas'ev and Stesmans, 2000)."], "this_stack": {"electron_barrier_ev": 1.475, "hole_barrier_ev": 4.154, "r2scan_gap_at_one_k_point_ev": 1.21}, "mean_of_all_stacks": {"electron_barrier_ev": 1.865, "hole_barrier_ev": 3.765, "percent_with_a_gap": 90.0}, "partly_crystallised": false, "strongest_bragg_peak_of_the_cations": 0.158, "mean_atom_of_the_channel_faces": {"bonds_to_insulator_anions": 2.0, "bonds_to_insulator_cations": 0.062, "bonds_along_the_face": 0.0, "share_with_under_four_bonds": 0.0}, "largest_force_left_ev_angstrom": 0.278, "quench_ps": 13.8, "structure_from_learned_potential": {"lattice_angstrom": [[10.88, 0.0, 0.0], [0.0, 10.88, 0.0], [0.0, 0.0, 33.299]], "sites_fractional": [["Si", 0.9819, 0.9765, 0.4002], ["Si", 0.2612, 0.2685, 0.4097], ["Si", 0.0216, 0.5319, 0.4146], ["Si", 0.2281, 0.7289, 0.4086], ["Si", 0.5075, 0.0171, 0.4085], ["Si", 0.7249, 0.209, 0.4099], ["Si", 0.4618, 0.4629, 0.4182], ["Si", 0.7712, 0.7747, 0.4052], ["Si", 0.1259, 0.3875, 0.3704], ["Si", 0.372, 0.1306, 0.3678], ["Si", 0.13, 0.8681, 0.3644], ["Si", 0.3695, 0.6094, 0.3714], ["Si", 0.6169, 0.3685, 0.3743], ["Si", 0.8699, 0.1237, 0.3648], ["Si", 0.6177, 0.8742, 0.3676], ["Si", 0.875, 0.6213, 0.3693], ["Si", 0.0017, 0.2554, 0.3285], ["Si", 0.2518, 0.0015, 0.3266], ["Si", 0.9974, 0.7451, 0.3261], ["Si", 0.2485, 0.4996, 0.3263], ["Si", 0.5006, 0.2517, 0.3276], ["Si", 0.7445, 0.9968, 0.3255], ["Si", 0.4942, 0.7424, 0.3291], ["Si", 0.7451, 0.4944, 0.3302], ["Si", 0.125, 0.125, 0.2859], ["Si", 0.375, 0.375, 0.2859], ["Si", 0.125, 0.625, 0.2859], ["Si", 0.375, 0.875, 0.2859], ["Si", 0.625, 0.125, 0.2859], ["Si", 0.875, 0.375, 0.2859], ["Si", 0.625, 0.625, 0.2859], ["Si", 0.875, 0.875, 0.2859], ["Si", 0.0, 0.0, 0.245], ["Si", 0.25, 0.25, 0.245], ["Si", 0.0, 0.5, 0.245], ["Si", 0.25, 0.75, 0.245], ["Si", 0.5, 0.0, 0.245], ["Si", 0.75, 0.25, 0.245], ["Si", 0.5, 0.5, 0.245], ["Si", 0.75, 0.75, 0.245], ["Si", 0.125, 0.375, 0.2042], ["Si", 0.375, 0.125, 0.2042], ["Si", 0.125, 0.875, 0.2042], ["Si", 0.375, 0.625, 0.2042], ["Si", 0.625, 0.375, 0.2042], ["Si", 0.875, 0.125, 0.2042], ["Si", 0.625, 0.875, 0.2042], ["Si", 0.875, 0.625, 0.2042], ["Si", 0.0, 0.25, 0.1634], ["Si", 0.25, 0.0, 0.1634], ["Si", 0.0, 0.75, 0.1634], ["Si", 0.25, 0.5, 0.1634], ["Si", 0.5, 0.25, 0.1634], ["Si", 0.75, 0.0, 0.1634], ["Si", 0.5, 0.75, 0.1634], ["Si", 0.75, 0.5, 0.1634], ["Si", 0.125, 0.125, 0.1225], ["Si", 0.375, 0.375, 0.1225], ["Si", 0.125, 0.625, 0.1225], ["Si", 0.375, 0.875, 0.1225], ["Si", 0.625, 0.125, 0.1225], ["Si", 0.875, 0.375, 0.1225], ["Si", 0.625, 0.625, 0.1225], ["Si", 0.875, 0.875, 0.1225], ["Si", 0.9926, 0.0074, 0.0826], ["Si", 0.2495, 0.2491, 0.0841], ["Si", 0.9979, 0.5028, 0.0813], ["Si", 0.2505, 0.7481, 0.0813], ["Si", 0.5047, 0.995, 0.0813], ["Si", 0.7513, 0.2496, 0.0799], ["Si", 0.5015, 0.4997, 0.081], ["Si", 0.7483, 0.7532, 0.0813], ["Si", 0.1238, 0.3715, 0.0438], ["Si", 0.3728, 0.1201, 0.0452], ["Si", 0.1177, 0.8782, 0.0458], ["Si", 0.3753, 0.6234, 0.0393], ["Si", 0.6288, 0.3756, 0.0391], ["Si", 0.8714, 0.1248, 0.0366], ["Si", 0.6282, 0.876, 0.037], ["Si", 0.8752, 0.6315, 0.0406], ["Si", 0.0334, 0.2248, 0.0018], ["Si", 0.2314, 0.0102, 0.0058], ["Si", 0.9768, 0.7854, 0.0027], ["Si", 0.2656, 0.4702, 0.0032], ["Si", 0.4725, 0.2641, 0.0059], ["Si", 0.765, 0.985, 0.9921], ["Si", 0.5268, 0.7219, 0.9989], ["Si", 0.7395, 0.5228, 0.9995], ["O", 0.0992, 0.9678, 0.5651], ["Hf", 0.4397, 0.6911, 0.6134], ["B", 0.8146, 0.3668, 0.5775], ["O", 0.5143, 0.0048, 0.8273], ["B", 0.3732, 0.3223, 0.4858], ["O", 0.4508, 0.3877, 0.51], ["O", 0.9804, 0.0374, 0.7091], ["O", 0.6803, 0.7969, 0.7988], ["O", 0.5594, 0.6357, 0.6534], ["O", 0.5854, 0.8492, 0.7299], ["O", 0.9886, 0.6666, 0.9077], ["O", 0.2163, 0.0761, 0.6594], ["O", 0.018, 0.2782, 0.9568], ["Hf", 0.2223, 0.9546, 0.6131], ["B", 0.8602, 0.6821, 0.6525], ["N", 0.8571, 0.6816, 0.6925], ["Hf", 0.7074, 0.6052, 0.7936], ["O", 0.3035, 0.0949, 0.5766], ["Hf", 0.1546, 0.733, 0.4903], ["O", 0.1154, 0.5819, 0.6796], ["O", 0.882, 0.8735, 0.4117], ["O", 0.5449, 0.5471, 0.8181], ["B", 0.8748, 0.0725, 0.6903], ["O", 0.7681, 0.2888, 0.941], ["O", 0.1614, 0.1904, 0.436], ["O", 0.8069, 0.1619, 0.7118], ["O", 0.7074, 0.0412, 0.9511], ["O", 0.3221, 0.1973, 0.7067], ["B", 0.4439, 0.0094, 0.8609], ["O", 0.7238, 0.4432, 0.5037], ["B", 0.4142, 0.3974, 0.9056], ["N", 0.586, 0.7338, 0.5146], ["O", 0.6498, 0.0811, 0.5943], ["O", 0.2767, 0.9452, 0.9646], ["N", 0.8267, 0.6922, 0.6149], ["O", 0.2735, 0.9965, 0.7349], ["O", 0.2671, 0.9575, 0.4975], ["B", 0.2806, 0.183, 0.6678], ["Hf", 0.9183, 0.5597, 0.8667], ["B", 0.2672, 0.5644, 0.9285], ["O", 0.3751, 0.5163, 0.9137], ["B", 0.4226, 0.5601, 0.8062], ["O", 0.2896, 0.2929, 0.7871], ["Hf", 0.747, 0.9394, 0.6103], ["O", 0.6484, 0.5896, 0.7397], ["O", 0.5039, 0.289, 0.8039], ["Hf", 0.5663, 0.5294, 0.5111], ["O", 0.7971, 0.4701, 0.5999], ["O", 0.7424, 0.2672, 0.5781], ["N", 0.2174, 0.6815, 0.9166], ["O", 0.9151, 0.3996, 0.9008], ["O", 0.4308, 0.1239, 0.8822], ["B", 0.8964, 0.3914, 0.7664], ["B", 0.635, 0.7347, 0.5545], ["Hf", 0.1959, 0.0986, 0.5273], ["O", 0.0704, 0.7899, 0.7387], ["N", 0.5386, 0.3632, 0.8987], ["O", 0.5248, 0.2624, 0.5861], ["O", 0.9595, 0.1453, 0.8027], ["O", 0.5217, 0.5437, 0.454], ["O", 0.4176, 0.128, 0.7659], ["B", 0.7734, 0.5925, 0.5934], ["B", 0.0302, 0.3027, 0.5616], ["O", 0.2925, 0.6169, 0.6374], ["O", 0.7633, 0.4733, 0.8359], ["O", 0.1335, 0.1161, 0.9932], ["Hf", 0.1237, 0.9333, 0.7052], ["B", 0.5957, 0.937, 0.6977], ["O", 0.2367, 0.6199, 0.5266], ["O", 0.8197, 0.4905, 0.9585], ["O", 0.8036, 0.9176, 0.8432], ["O", 0.7976, 0.2391, 0.4515], ["Hf", 0.0146, 0.6291, 0.7255], ["O", 0.0453, 0.1714, 0.4956], ["O", 0.6424, 0.8841, 0.6638], ["O", 0.3076, 0.2339, 0.507], ["O", 0.8378, 0.7014, 0.8323], ["N", 0.3628, 0.3492, 0.4419], ["O", 0.0213, 0.8162, 0.5216], ["O", 0.873, 0.88, 0.984], ["Hf", 0.3457, 0.2789, 0.5827], ["Hf", 0.0585, 0.2342, 0.9007], ["Hf", 0.6599, 0.7034, 0.6952], ["O", 0.474, 0.7679, 0.9558], ["Hf", 0.6301, 0.1932, 0.9226], ["O", 0.6179, 0.1099, 0.4232], ["O", 0.5068, 0.1937, 0.9651], ["B", 0.4023, 0.2431, 0.7865], ["O", 0.6942, 0.2016, 0.8612], ["Hf", 0.8694, 0.3553, 0.4889], ["O", 0.9641, 0.459, 0.4536], ["Hf", 0.8274, 0.0928, 0.8402], ["O", 0.4295, 0.5913, 0.5606], ["O", 0.3053, 0.2693, 0.6399], ["O", 0.3679, 0.8539, 0.6118], ["O", 0.3919, 0.9077, 0.8765], ["N", 0.1152, 0.6437, 0.4351], ["B", 0.3325, 0.9143, 0.4643], ["O", 0.1841, 0.5531, 0.7587], ["O", 0.9341, 0.1201, 0.8866], ["O", 0.6854, 0.6159, 0.5636], ["O", 0.7988, 0.3111, 0.7642], ["O", 0.3188, 0.3097, 0.9017], ["B", 0.7821, 0.1903, 0.75], ["O", 0.0608, 0.5318, 0.8367], ["B", 0.0211, 0.2494, 0.8067], ["O", 0.0133, 0.3439, 0.777], ["O", 0.7261, 0.1057, 0.7773], ["O", 0.3091, 0.6428, 0.707], ["B", 0.2361, 0.6125, 0.6734], ["O", 0.2108, 0.1293, 0.8977], ["Hf", 0.6094, 0.3656, 0.8445], ["O", 0.8843, 0.9177, 0.57], ["B", 0.6347, 0.2035, 0.587], ["O", 0.2735, 0.4412, 0.5673], ["B", 0.9941, 0.8965, 0.5521], ["O", 0.8886, 0.5164, 0.7621], ["O", 0.0711, 0.7405, 0.9679], ["B", 0.7745, 0.8107, 0.8257], ["N", 0.7215, 0.7434, 0.4504], ["O", 0.6316, 0.6201, 0.9869], ["B", 0.3082, 0.548, 0.5512], ["B", 0.0734, 0.132, 0.4576], ["O", 0.566, 0.0498, 0.7104], ["O", 0.3729, 0.3699, 0.9937], ["B", 0.2957, 0.605, 0.7455], ["O", 0.1262, 0.2438, 0.5701], ["O", 0.6161, 0.8133, 0.5847], ["B", 0.6554, 0.7492, 0.4817], ["N", 0.2847, 0.8014, 0.4502], ["O", 0.4313, 0.9775, 0.4492], ["Hf", 0.1861, 0.4354, 0.8072], ["Hf", 0.3353, 0.8276, 0.9257], ["B", 0.3317, 0.1045, 0.734], ["O", 0.3964, 0.6164, 0.7701], ["O", 0.2058, 0.5034, 0.9594], ["B", 0.8377, 0.3895, 0.9345], ["N", 0.9261, 0.3565, 0.5515], ["O", 0.3337, 0.5122, 0.8295], ["O", 0.024, 0.0251, 0.4447], ["O", 0.0904, 0.2858, 0.8391], ["Hf", 0.5733, 0.9998, 0.7706], ["B", 0.3216, 0.184, 0.8945], ["O", 0.1282, 0.8562, 0.6526], ["O", 0.8388, 0.0275, 0.6544], ["B", 0.0881, 0.6948, 0.93]]}, "structure_after_r2scan": {"lattice_angstrom": [[10.88, 0.0, 0.0], [0.0, 10.88, 0.0], [0.0, 0.0, 33.299]], "sites_fractional": [["Si", 0.9755, 0.981, 0.4001], ["Si", 0.2658, 0.2706, 0.4093], ["Si", 0.0207, 0.5256, 0.4123], ["Si", 0.2262, 0.7315, 0.4087], ["Si", 0.512, 0.0137, 0.4054], ["Si", 0.722, 0.2097, 0.4083], ["Si", 0.4672, 0.4672, 0.4161], ["Si", 0.7761, 0.7723, 0.4038], ["Si", 0.1279, 0.3846, 0.3697], ["Si", 0.3734, 0.1301, 0.3676], ["Si", 0.1281, 0.8732, 0.3659], ["Si", 0.3708, 0.6146, 0.3718], ["Si", 0.6175, 0.3699, 0.3733], ["Si", 0.8672, 0.1252, 0.3636], ["Si", 0.623, 0.8723, 0.3665], ["Si", 0.8778, 0.6203, 0.3679], ["Si", 0.0022, 0.2544, 0.3278], ["Si", 0.2514, 0.0018, 0.3266], ["Si", 0.9998, 0.7474, 0.326], ["Si", 0.2498, 0.5016, 0.3264], ["Si", 0.5008, 0.2518, 0.327], ["Si", 0.7451, 0.9965, 0.3245], ["Si", 0.4957, 0.7436, 0.3283], ["Si", 0.746, 0.4952, 0.3291], ["Si", 0.125, 0.125, 0.2859], ["Si", 0.375, 0.375, 0.2859], ["Si", 0.125, 0.625, 0.2859], ["Si", 0.375, 0.875, 0.2859], ["Si", 0.625, 0.125, 0.2859], ["Si", 0.875, 0.375, 0.2859], ["Si", 0.625, 0.625, 0.2859], ["Si", 0.875, 0.875, 0.2859], ["Si", 0.0, 0.0, 0.245], ["Si", 0.25, 0.25, 0.245], ["Si", 0.0, 0.5, 0.245], ["Si", 0.25, 0.75, 0.245], ["Si", 0.5, 0.0, 0.245], ["Si", 0.75, 0.25, 0.245], ["Si", 0.5, 0.5, 0.245], ["Si", 0.75, 0.75, 0.245], ["Si", 0.125, 0.375, 0.2042], ["Si", 0.375, 0.125, 0.2042], ["Si", 0.125, 0.875, 0.2042], ["Si", 0.375, 0.625, 0.2042], ["Si", 0.625, 0.375, 0.2042], ["Si", 0.875, 0.125, 0.2042], ["Si", 0.625, 0.875, 0.2042], ["Si", 0.875, 0.625, 0.2042], ["Si", 0.0, 0.25, 0.1634], ["Si", 0.25, 0.0, 0.1634], ["Si", 0.0, 0.75, 0.1634], ["Si", 0.25, 0.5, 0.1634], ["Si", 0.5, 0.25, 0.1634], ["Si", 0.75, 0.0, 0.1634], ["Si", 0.5, 0.75, 0.1634], ["Si", 0.75, 0.5, 0.1634], ["Si", 0.125, 0.125, 0.1225], ["Si", 0.375, 0.375, 0.1225], ["Si", 0.125, 0.625, 0.1225], ["Si", 0.375, 0.875, 0.1225], ["Si", 0.625, 0.125, 0.1225], ["Si", 0.875, 0.375, 0.1225], ["Si", 0.625, 0.625, 0.1225], ["Si", 0.875, 0.875, 0.1225], ["Si", 0.9947, 0.0057, 0.0824], ["Si", 0.2509, 0.2481, 0.0836], ["Si", 0.9997, 0.5014, 0.0814], ["Si", 0.2521, 0.7472, 0.081], ["Si", 0.5052, 0.9947, 0.0811], ["Si", 0.7523, 0.2488, 0.0798], ["Si", 0.5024, 0.4992, 0.0806], ["Si", 0.7496, 0.7526, 0.0812], ["Si", 0.1259, 0.3721, 0.0428], ["Si", 0.3757, 0.1204, 0.044], ["Si", 0.1212, 0.878, 0.0451], ["Si", 0.3772, 0.6236, 0.0381], ["Si", 0.6313, 0.3757, 0.0385], ["Si", 0.874, 0.1246, 0.0363], ["Si", 0.6301, 0.876, 0.0366], ["Si", 0.8785, 0.6311, 0.0407], ["Si", 0.0363, 0.2235, 0.0016], ["Si", 0.2332, 0.0113, 0.0052], ["Si", 0.9797, 0.7844, 0.0027], ["Si", 0.2695, 0.469, 0.0023], ["Si", 0.4757, 0.2653, 0.005], ["Si", 0.7702, 0.9829, 0.9925], ["Si", 0.532, 0.7207, 0.9985], ["Si", 0.7434, 0.5235, 0.9994], ["O", 0.1053, 0.9714, 0.5578], ["Hf", 0.4556, 0.7046, 0.6091], ["B", 0.8264, 0.3945, 0.5822], ["O", 0.5186, 0.005, 0.8243], ["B", 0.377, 0.3371, 0.4844], ["O", 0.4573, 0.3976, 0.5093], ["O", 0.0082, 0.0461, 0.7062], ["O", 0.6916, 0.7922, 0.7967], ["O", 0.5727, 0.6492, 0.6502], ["O", 0.6104, 0.8596, 0.7276], ["O", 0.9995, 0.6686, 0.9056], ["O", 0.2368, 0.0788, 0.6537], ["O", 0.0188, 0.2783, 0.9562], ["Hf", 0.2305, 0.9637, 0.6057], ["B", 0.8786, 0.7121, 0.6515], ["N", 0.8761, 0.6971, 0.6911], ["Hf", 0.7232, 0.6036, 0.7899], ["O", 0.3069, 0.1004, 0.5687], ["Hf", 0.1483, 0.7101, 0.4885], ["O", 0.1305, 0.5842, 0.6752], ["O", 0.8811, 0.8752, 0.4141], ["O", 0.5606, 0.545, 0.8138], ["B", 0.8968, 0.0666, 0.6884], ["O", 0.7758, 0.2894, 0.9396], ["O", 0.1676, 0.1951, 0.4375], ["O", 0.8196, 0.1458, 0.7099], ["O", 0.7142, 0.0403, 0.9507], ["O", 0.34, 0.203, 0.701], ["B", 0.4495, 0.0115, 0.8586], ["O", 0.7311, 0.4435, 0.5054], ["B", 0.4234, 0.4017, 0.9036], ["N", 0.5968, 0.7451, 0.5123], ["O", 0.6981, 0.106, 0.5927], ["O", 0.2813, 0.9458, 0.964], ["N", 0.8342, 0.7303, 0.6149], ["O", 0.301, 0.9983, 0.728], ["O", 0.2748, 0.995, 0.4882], ["B", 0.3045, 0.1847, 0.6614], ["Hf", 0.9288, 0.5601, 0.8658], ["B", 0.2753, 0.5664, 0.9281], ["O", 0.3832, 0.5192, 0.9127], ["B", 0.4385, 0.559, 0.8023], ["O", 0.2962, 0.2961, 0.7854], ["Hf", 0.7645, 0.9454, 0.6073], ["O", 0.6678, 0.5979, 0.7354], ["O", 0.5105, 0.2938, 0.8028], ["Hf", 0.5786, 0.5368, 0.5083], ["O", 0.8433, 0.5112, 0.5975], ["O", 0.7348, 0.3239, 0.5965], ["N", 0.2252, 0.6841, 0.9169], ["O", 0.9237, 0.4018, 0.9003], ["O", 0.4374, 0.1275, 0.8788], ["B", 0.9138, 0.3922, 0.7619], ["B", 0.6465, 0.7498, 0.5516], ["Hf", 0.1925, 0.1143, 0.5213], ["O", 0.0972, 0.793, 0.7325], ["N", 0.5482, 0.3685, 0.8963], ["O", 0.5431, 0.2531, 0.5767], ["O", 0.9651, 0.153, 0.8017], ["O", 0.5291, 0.5461, 0.4523], ["O", 0.4284, 0.1378, 0.7624], ["B", 0.7954, 0.6251, 0.5916], ["B", 0.0236, 0.2971, 0.5627], ["O", 0.3077, 0.6316, 0.6337], ["O", 0.7783, 0.4702, 0.832], ["O", 0.1353, 0.1153, 0.9905], ["Hf", 0.1476, 0.9386, 0.699], ["B", 0.6084, 0.9465, 0.6948], ["O", 0.2478, 0.612, 0.5252], ["O", 0.8261, 0.4907, 0.9585], ["O", 0.8121, 0.9178, 0.8404], ["O", 0.7925, 0.2457, 0.4498], ["Hf", 0.0343, 0.6336, 0.7216], ["O", 0.0326, 0.1998, 0.4924], ["O", 0.6507, 0.8963, 0.6603], ["O", 0.3054, 0.2562, 0.5071], ["O", 0.8485, 0.7004, 0.831], ["N", 0.3673, 0.3563, 0.4407], ["O", 0.0255, 0.8061, 0.5199], ["O", 0.8773, 0.8782, 0.9827], ["Hf", 0.3673, 0.2802, 0.574], ["Hf", 0.0653, 0.237, 0.9007], ["Hf", 0.6769, 0.714, 0.6914], ["O", 0.4808, 0.7699, 0.9551], ["Hf", 0.6398, 0.191, 0.9227], ["O", 0.617, 0.1094, 0.4223], ["O", 0.5136, 0.1988, 0.9633], ["B", 0.4099, 0.2486, 0.7846], ["O", 0.7035, 0.2003, 0.8602], ["Hf", 0.8743, 0.3496, 0.4883], ["O", 0.9637, 0.4578, 0.4528], ["Hf", 0.8373, 0.0933, 0.8394], ["O", 0.443, 0.5979, 0.5587], ["O", 0.3353, 0.2646, 0.6326], ["O", 0.3743, 0.8628, 0.605], ["O", 0.4002, 0.911, 0.8756], ["N", 0.1168, 0.6355, 0.4323], ["B", 0.3304, 0.9181, 0.4612], ["O", 0.1994, 0.5523, 0.7556], ["O", 0.9451, 0.1197, 0.8849], ["O", 0.7048, 0.637, 0.5624], ["O", 0.8184, 0.311, 0.7572], ["O", 0.3281, 0.3143, 0.8982], ["B", 0.7971, 0.1878, 0.747], ["O", 0.0711, 0.5367, 0.8349], ["B", 0.0311, 0.2548, 0.806], ["O", 0.0288, 0.3466, 0.7753], ["O", 0.7345, 0.1123, 0.7756], ["O", 0.3238, 0.6414, 0.7034], ["B", 0.2513, 0.6171, 0.6691], ["O", 0.2187, 0.1336, 0.8961], ["Hf", 0.6215, 0.365, 0.8432], ["O", 0.8913, 0.9263, 0.5636], ["B", 0.6588, 0.2239, 0.5883], ["O", 0.29, 0.4453, 0.5696], ["B", 0.0007, 0.8978, 0.5468], ["O", 0.906, 0.5171, 0.7571], ["O", 0.0728, 0.736, 0.9679], ["B", 0.7847, 0.8089, 0.8239], ["N", 0.7303, 0.7229, 0.4482], ["O", 0.6363, 0.6196, 0.985], ["B", 0.3225, 0.5487, 0.5509], ["B", 0.0644, 0.1514, 0.4552], ["O", 0.5689, 0.0562, 0.7075], ["O", 0.3754, 0.3685, 0.9913], ["B", 0.3107, 0.602, 0.7418], ["O", 0.1242, 0.2438, 0.569], ["O", 0.6222, 0.8303, 0.5814], ["B", 0.6648, 0.7507, 0.4788], ["N", 0.2689, 0.8039, 0.4535], ["O", 0.4381, 0.9524, 0.4431], ["Hf", 0.1973, 0.4404, 0.806], ["Hf", 0.3433, 0.8306, 0.9254], ["B", 0.3517, 0.1106, 0.7283], ["O", 0.4133, 0.6117, 0.7657], ["O", 0.2119, 0.5025, 0.9578], ["B", 0.8459, 0.3907, 0.9345], ["N", 0.9164, 0.3462, 0.5536], ["O", 0.3478, 0.5175, 0.8263], ["O", 0.009, 0.0473, 0.4433], ["O", 0.0985, 0.2911, 0.8386], ["Hf", 0.581, 0.0086, 0.7681], ["B", 0.3295, 0.188, 0.8917], ["O", 0.1378, 0.8648, 0.6462], ["O", 0.864, 0.0156, 0.6531], ["B", 0.0956, 0.6953, 0.93]]}, "definitions": "The barrier for holes is the channel's valence edge less the insulator's, and that for electrons is the insulator's conduction edge less the channel's. By our own rule, the glass's valence edge passes over one filled level for every 20 anions, which in oxides usually puts it 0.2 to 0.7 eV under the highest, and with nitrogen can put it further. Its conduction edge passes over up to as many empty levels that are spread over fewer than ten atoms.", "run_times": ["r²SCAN and HSE06 on the channel's crystal in our DFT code (8 atoms): 26 s on 16 vCPUs (Intel Xeon).", "melt, quench and vibrations of the glass with PET-MAD, 6 runs (118 atoms): 1,374 to 3,660 s each on 4 vCPUs (AMD EPYC, Intel Xeon).", "r²SCAN relaxation of the glass in our DFT code, 6 runs (118 atoms): 161 to 790 s each on 16 vCPUs (AMD EPYC, Intel Xeon).", "levels of the glass in our DFT code, once with HSE06 and twice with dielectric-dependent PBE0, 6 runs (118 atoms): 433 to 765 s each on 16 vCPUs (AMD EPYC, Intel Xeon).", "melt and quench of the insulator on the channel with PET-MAD, 10 runs (234 atoms): 495 to 1,860 s each on 16 vCPUs (AMD EPYC, Intel Xeon).", "r²SCAN relaxation of the stack in our DFT code, 10 runs (234 atoms): 176 to 423 s each on 16 vCPUs (AMD EPYC, Intel Xeon)."]}